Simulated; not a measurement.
{"formula": "Li4Mn3Cr(PO4)4", "space_group": "Pm", "property": "effective masses", "method": {"name": "r²SCAN+U without spin–orbit coupling or phonons, as the bare bands' conductivity masses, averaged over each edge's carriers at 300 K", "program": "The DFT code and BoltzTraP2 26.3.1"}, "notes": ["A carrier's mass is the harmonic mean over directions.", "The distance to the next band is the least at one k-point, among the states within 0.1 eV of the edge.", "A density-of-states mass is that of one band with both spins which would hold as many carriers.", "The moments are held in their order, which a real crystal may have lost at 300 K. Another order, even of nearly the same energy, can halve or double a heavy mass.", "Values are capped at 50 mₑ. A heavier mass is only rough, and the interpolation's noise can make it far too light.", "These masses can depend strongly on the U, and with the same U two codes differed by a quarter in one of our tests. Real carriers in such a crystal may hop as small polarons, which are left out.", "Coordinates of k are in the reciprocal axes of the conventional cell.", "The remaining notes are on the crystal's structure and ground state.", "In our tests on oxides, the gap in r²SCAN with a U missed measured ones by 0.5 eV on average, and was about as often too wide as too narrow.", "r²SCAN+U can choose the wrong magnetic order, or give one to a crystal that really has none."], "caution": "Some of these results are doubtful; see the notes after them.", "structure": {"cell": {"a": 4.724, "b": 6.161, "c": 10.33, "beta": 90.9}, "sites": [["Li", "2c", 0, 0.2471, 0], ["Li", "2c", 0.4851, 0.2469, 0.4949], ["Mn", "1a", 0.0257, 0, 0.7164], ["Mn", "1a", 0.4584, 0, 0.2151], ["Mn", "1b", 0.5226, 0.5, 0.7783], ["Cr", "1b", 0.9358, 0.5, 0.2819], ["P", "1a", 0.5887, 0, 0.9063], ["P", "1a", 0.9013, 0, 0.4066], ["P", "1b", 0.0738, 0.5, 0.5859], ["P", "1b", 0.4009, 0.5, 0.093], ["O", "1a", 0.2242, 0, 0.4056], ["O", "1a", 0.2654, 0, 0.9025], ["O", "1a", 0.7147, 0, 0.0448], ["O", "1a", 0.7769, 0, 0.5439], ["O", "1b", 0.1842, 0.5, 0.4454], ["O", "1b", 0.2866, 0.5, 0.9521], ["O", "1b", 0.7259, 0.5, 0.1023], ["O", "1b", 0.7514, 0.5, 0.591], ["O", "2c", 0.2116, 0.301, 0.6546], ["O", "2c", 0.2703, 0.2981, 0.1586], ["O", "2c", 0.7179, 0.1999, 0.8365], ["O", "2c", 0.7684, 0.198, 0.3354]], "relaxed_in": "r²SCAN+U (U = 1.7 eV on Mn and 1 eV on Cr)", "starting_structure": "a calculated one from the Materials Project"}, "values": {"electron_mass_mₑ": 4.7, "electron_masses_by_direction_mₑ": {"along b": 1.6, "along a": 49, "along c": "over 50"}, "electron_density_of_states_mass_mₑ": 5.0, "effective_density_of_conduction_states_at_300_K_per_cm3": 2.8e+20, "conduction_bottom_at": "zone-boundary point k = (0.5, 0, −0.5)", "distance_to_the_next_conduction_band_of_its_spin_eV": 0.68, "distance_to_the_conduction_bottom_of_the_other_spin_eV": 0.66, "hole_mass_mₑ": 3.4, "hole_masses_by_direction_mₑ": {"along b": 1.2, "along a": 49, "along c": "over 50"}, "hole_density_of_states_mass_mₑ": 4.9, "effective_density_of_valence_states_at_300_K_per_cm3": 2.7e+20, "valence_top_at": "zone-boundary point k = (0, 0, 0.5)", "distance_to_the_next_valence_band_of_its_spin_eV": 0.72, "distance_to_the_valence_top_of_the_other_spin_eV": 1.71}, "ground_state": {"method": "r²SCAN+U", "program": "dft", "energy_above_hull_meV_per_atom": 12, "magnetic_order": "ferrimagnetic", "kind_of_order_is_decided_in_this_method": false}, "notes_on_the_results": {"notes": ["Electrons, whose edge lies at the zone-boundary point k = (0.5, 0, −0.5): 1.63 mₑ along b, 48.7 along a and 300 along c, with a harmonic mean of 4.70. Their density-of-states mass, that of one band with both spins which would hold as many carriers as all their valleys do, is 5.05 mₑ. At the edge's own wavevector, the next band of its spin lies 1.47 eV higher. Among the states within 0.1 eV of the edge, that vertical distance falls to about 0.68 eV. The other spin's edge lies about 0.66 eV higher.", "Holes, whose edge lies at the zone-boundary point k = (0, 0, 0.5): 1.18 mₑ along b, 49.1 along a and 18000 along c, with a harmonic mean of 3.45. Their density-of-states mass, that of one band with both spins which would hold as many carriers as all their valleys do, is 4.93 mₑ. At the edge's own wavevector, the next band of its spin lies 0.84 eV lower. Among the states within 0.1 eV of the edge, that vertical distance falls to about 0.72 eV. The other spin's edge lies about 1.71 eV lower.", "HSE06 puts the conduction bottom at Γ, so the electrons' masses may differ from these.", "HSE06 puts the valence top at Γ, so the holes' masses may differ from these.", "The gap of these bands, 1.90 eV, is well under HSE06's, 3.73, but HSE06 can overstate the gaps of such compounds, so either may be the nearer.", "The remaining notes are on the crystal's structure and ground state.", "The magnetic order is undecided, since the lowest states are too close to rank with confidence."], "on_the_method": {"known_error": "We have no test on magnets or on bands as narrow as its electrons' and holes', whose masses depend strongly on the functional and the U, and whose real carriers often hop as small polarons."}}, "run_times": {"this_property": ["r²SCAN+U single point with band energies, 5 runs (28 atoms, 120 k-points, spin-polarised): from 76 s (bands at 295 k-points) to 2.2 min (bands at 57 k-points) on 16 vCPUs, summing to 8.6 min.", "BoltzTraP2, band interpolation and Boltzmann transport (28 atoms, 2 bands, 565 irreducible k-points): 5 s on 4 vCPUs (AMD EPYC).", "Together these used 2.3 vCPU-hours."]}}